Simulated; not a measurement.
{"formula": "Ce3Sb2N2", "space_group": "C2/m", "property": "refractive index and optical absorption", "method": {"name": "r²SCAN by independent particles, moved to HSE06's gap, without excitons, local fields, phonons or spin–orbit coupling", "program": "dft", "known_error": "In our tests on 54 crystals with direct gaps over 1.2 eV, it missed the refractive index measured below the gap by 3% on average, while Abbe numbers were about a quarter too high, and absorption near the edge was often only half the measured."}, "notes": ["The onsets share the error of HSE06's gap. In our three tests on gaps that end in an empty f level, HSE06 without spin–orbit coupling lay 0 to 1.1 eV above the measured optical gap.", "Coordinates of k are in the reciprocal axes of the conventional cell."], "caution": "Some of these results are doubtful; see the notes after them.", "values": {"refractive_index_at_long_wavelengths": 5.03, "electronic_permittivity": 25.3, "refractive_index_at_589_nm": 3.35, "refractive_index_at_589_nm_by_polarisation": {"nearly perpendicular to the bc plane": 2.58, "along b": 3.82, "at 5° from c": 3.6}, "birefringence_at_long_wavelengths": 1.082, "birefringence_at_589_nm": 1.242, "abbe_number": null, "onset_of_direct_absorption_at_1_per_μm_eV": 0.62, "onset_above_band_gap_eV": 0.31, "onset_of_direct_absorption_at_10_per_μm_eV": 0.77, "direct_absorption_at_589_nm_per_μm": 56, "efficiency_of_an_ideal_solar_cell_0.5_μm_thick_by_direct_absorption_percent": 5.0}, "structure": {"cell": {"a": 12.549, "b": 4.077, "c": 7.495, "beta": 121.94}, "sites": [["Ce", "2a", 0, 0, 0], ["Ce", "4i", 0.1974, 0, 0.7698], ["Sb", "4i", 0.4337, 0, 0.6437], ["N", "4i", 0.2007, 0, 0.0765]], "relaxed_in": "r²SCAN", "starting_structure": "a calculated one from the Alexandria database"}, "ground_state": {"method": "r²SCAN", "program": "dft", "energy_above_hull_meV_per_atom": 38, "magnetic_order": "none"}, "notes_on_the_results": {"notes": ["Every transition is moved up by 0.30 eV, which makes the least direct gap 0.58 eV, as in HSE06. The band gap in HSE06 is 0.31 eV, and without phonons nothing is absorbed between the two.", "The transition across r²SCAN's least direct gap, at a point near k = (0, 0.06, 0), is forbidden or nearly so: its Kane energy 2|p|²/m is under 0.01 eV. No transition at that point up to 3.0 eV higher has a mean Kane energy of 1 eV.", "Some polarisation reaches 1 per μm at 0.60 eV, and at 0.71 eV all of them do, a spread of 0.11 eV. The first polarisation lies at 11° from c and the last nearly perpendicular to the bc plane, 86° apart.", "Up to 8 eV, the mean ε₂, smoothed by 0.1 eV, has peaks of 27 at 1.0 eV and 9.9 at 4.5 eV.", "Light of 589 nm lies above the direct gap, so the index there is the real part of a complex one, which we haven't tested and which can change fast with the wavelength. The mean index doesn't rise from 656 nm to 486, where it is 3.58 and 2.75, so it has no Abbe number.", "Sunlight (AM1.5G) offers 68.8 mA/cm² above the band gap of 0.31 eV, of which a film 500 nm thick on a mirror, with no reflection at its front, absorbs 61.9 by direct transitions. With only the radiative loss of a perfect absorber with that gap, a film's efficiency would be 5.0%. That is as uncertain as the absorption near the edge.", "The shift exceeds the gap that it corrects, so the strength of the absorption near the edge is uncertain. If p, d or f levels of Sb form a band edge, spin–orbit coupling mixes them, which can brighten a weak or forbidden transition, though not one that parity forbids, and can shrink the spread between polarisations. r²SCAN misplaces the f levels of Ce, so the transitions from or to them are unreliable.", "Spin–orbit coupling, which is left out, narrows the least direct gap by 0.14 eV, and may move the onsets by as much. A solar cell's efficiency could be far from this one.", "The remaining notes are on the crystal's structure and ground state.", "In r²SCAN, a gap as narrow as this crystal's is often half the real one, or less."]}, "run_times": {"this_property": ["HSE06 single point with band energies, 2 runs (7 atoms, 108 k-points): 2.2 min (bands at 5 k-points) and 4.0 min (bands at 12 k-points) on 16 vCPUs (Intel Xeon).", "HSE06 single point (7 atoms, 108 k-points): 81 s on 16 vCPUs (Intel Xeon).", "r²SCAN single point with independent-particle optics (7 atoms, 225 k-points, 105 bands, k·p interpolation between the k-points): 2.2 min on 4 vCPUs (Intel Xeon).", "r²SCAN single point with independent-particle optics (7 atoms, 225 k-points, 1 k-point for the optics, 46 empty bands): 53 s on 4 vCPUs (Intel Xeon).", "Together these used 2.2 vCPU-hours."]}}